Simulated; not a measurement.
{"formula": "SrB2O4", "space_group": "Pbcn", "property": "Raman spectrum", "method": {"name": "harmonic modes at Γ, from force constants, Born charges and Raman tensors by perturbation theory in r²SCAN, with Placzek's formula for a powder's areas at 532 nm and 300 K, off resonance", "program": "The DFT code, with our own scripts for the modes, their symmetries and their areas", "known_error": "In our tests on 40 insulators, half of 110 measured Raman lines were met within 1.4%, and nine in ten within 7%; the line of largest area was the one that is measured strongest in 8 of 10 crystals (whose spectra we took from memory), and no efficiency was set against a measured one."}, "notes": ["Strongest means of largest area. Widths aren't calculated, and a narrow line may stand taller.", "Only a few kinds of bond are examined in naming a mode's motion, so it may also stretch others.", "The remaining notes are on the crystal's structure and ground state.", "A real form can lie above another if it is made at high pressure or temperature. DFT can also misrank two forms, as r²SCAN puts rutile above anatase, and hcp Co above bcc.", "The gap in r²SCAN is typically 20 to 30% too narrow, by our tests."], "structure": {"cell": {"a": 12.033, "b": 4.343, "c": 6.583}, "sites": [["Sr", "4c", 0, 0.2382, 0.25], ["B", "8d", 0.1943, 0.3305, 0.6262], ["O", "8d", 0.091, 0.2364, 0.5944], ["O", "8d", 0.2112, 0.3503, 0.1471]], "relaxed_in": "r²SCAN", "starting_structure": "a measured one from the Crystallography Open Database"}, "values": {"lines_allowed_by_symmetry": 42, "strongest_line_cm-1": 1484, "strongest_line_percent_of_area": 20, "strongest_line_efficiency_1e-9_per_cm_per_sr": 16, "total_efficiency_1e-9_per_cm_per_sr": 78, "lines": [{"frequency_cm-1": 73, "symmetry": "B3g", "area_percent_of_strongest": 18, "kinetic_energy_and_motion": "O 69%, B 20%"}, {"frequency_cm-1": 79, "symmetry": "Ag", "area_percent_of_strongest": "<1", "kinetic_energy_and_motion": "O 49%, Sr 34%, B 17%"}, {"frequency_cm-1": 83, "symmetry": "B1g", "area_percent_of_strongest": 6, "kinetic_energy_and_motion": "Sr 60%, O 31%"}, {"frequency_cm-1": 99, "symmetry": "Ag", "area_percent_of_strongest": 1, "kinetic_energy_and_motion": "O 64%, B 18%, Sr 18%"}, {"frequency_cm-1": 121, "symmetry": "B3g", "area_percent_of_strongest": 8, "kinetic_energy_and_motion": "Sr 49%, O 40%"}, {"frequency_cm-1": 125, "symmetry": "B2g", "area_percent_of_strongest": "<1", "kinetic_energy_and_motion": "Sr 98%"}, {"frequency_cm-1": 141, "symmetry": "B3g", "area_percent_of_strongest": 24, "kinetic_energy_and_motion": "O 53%, Sr 32%, B 16%"}, {"frequency_cm-1": 154, "symmetry": "B1g", "area_percent_of_strongest": 3, "kinetic_energy_and_motion": "O 86%"}, {"frequency_cm-1": 159, "symmetry": "Ag", "area_percent_of_strongest": 2, "kinetic_energy_and_motion": "Sr 46%, O 40%"}, {"frequency_cm-1": 162, "symmetry": "B2g", "area_percent_of_strongest": 18, "kinetic_energy_and_motion": "O 98%"}, {"frequency_cm-1": 164, "symmetry": "B1g", "area_percent_of_strongest": 1, "kinetic_energy_and_motion": "Sr 76%, O 18%"}, {"frequency_cm-1": 190, "symmetry": "B3g", "area_percent_of_strongest": "<1", "kinetic_energy_and_motion": "Sr 97%"}, {"frequency_cm-1": 200, "symmetry": "B1g", "area_percent_of_strongest": 7, "kinetic_energy_and_motion": "O 53%, Sr 40%"}, {"frequency_cm-1": 201, "symmetry": "B2g", "area_percent_of_strongest": 3, "kinetic_energy_and_motion": "O 75%, B 25%"}, {"frequency_cm-1": 209, "symmetry": "B3g", "area_percent_of_strongest": 4, "kinetic_energy_and_motion": "O 80%"}, {"frequency_cm-1": 229, "symmetry": "B1g", "area_percent_of_strongest": 1, "kinetic_energy_and_motion": "O 79%"}, {"frequency_cm-1": 251, "symmetry": "B2g", "area_percent_of_strongest": 52, "kinetic_energy_and_motion": "O 89%"}, {"frequency_cm-1": 256, "symmetry": "Ag", "area_percent_of_strongest": 28, "kinetic_energy_and_motion": "O 93%"}, {"frequency_cm-1": 311, "symmetry": "B3g", "area_percent_of_strongest": 3, "kinetic_energy_and_motion": "O 93%"}, {"frequency_cm-1": 315, "symmetry": "Ag", "area_percent_of_strongest": 6, "kinetic_energy_and_motion": "O 93%"}, {"frequency_cm-1": 382, "symmetry": "B2g", "area_percent_of_strongest": 1, "kinetic_energy_and_motion": "O 96%"}, {"frequency_cm-1": 387, "symmetry": "B1g", "area_percent_of_strongest": 30, "kinetic_energy_and_motion": "O 95%"}, {"frequency_cm-1": 635, "symmetry": "B3g", "area_percent_of_strongest": "<1", "kinetic_energy_and_motion": "O 70%, B 30%"}, {"frequency_cm-1": 636, "symmetry": "Ag", "area_percent_of_strongest": 57, "kinetic_energy_and_motion": "O 70%, B 30%"}, {"frequency_cm-1": 670, "symmetry": "B2g", "area_percent_of_strongest": 9, "kinetic_energy_and_motion": "B 70%, O 30%"}, {"frequency_cm-1": 672, "symmetry": "B1g", "area_percent_of_strongest": 3, "kinetic_energy_and_motion": "B 58%, O 42%"}, {"frequency_cm-1": 676, "symmetry": "Ag", "area_percent_of_strongest": 31, "kinetic_energy_and_motion": "B 58%, O 42%"}, {"frequency_cm-1": 697, "symmetry": "B3g", "area_percent_of_strongest": "<1", "kinetic_energy_and_motion": "O 72%, B 28%"}, {"frequency_cm-1": 712, "symmetry": "B1g", "area_percent_of_strongest": 2, "kinetic_energy_and_motion": "O 58%, B 42%"}, {"frequency_cm-1": 716, "symmetry": "B2g", "area_percent_of_strongest": 6, "kinetic_energy_and_motion": "O 69%, B 31%"}, {"frequency_cm-1": 725, "symmetry": "Ag", "area_percent_of_strongest": 46, "kinetic_energy_and_motion": "O 69%, B 31%"}, {"frequency_cm-1": 759, "symmetry": "B3g", "area_percent_of_strongest": 3, "kinetic_energy_and_motion": "B 58%, O 42%"}, {"frequency_cm-1": 1085, "symmetry": "B2g", "area_percent_of_strongest": "<1", "kinetic_energy_and_motion": "O 96%; stretches B–O"}, {"frequency_cm-1": 1088, "symmetry": "B1g", "area_percent_of_strongest": "<1", "kinetic_energy_and_motion": "O 98%; stretches B–O"}, {"frequency_cm-1": 1149, "symmetry": "B3g", "area_percent_of_strongest": 2, "kinetic_energy_and_motion": "B 51%, O 49%; stretches B–O"}, {"frequency_cm-1": 1150, "symmetry": "Ag", "area_percent_of_strongest": 8, "kinetic_energy_and_motion": "B 51%, O 49%; stretches B–O"}, {"frequency_cm-1": 1179, "symmetry": "B1g", "area_percent_of_strongest": "<1", "kinetic_energy_and_motion": "B 89%; stretches B–O"}, {"frequency_cm-1": 1185, "symmetry": "B2g", "area_percent_of_strongest": 1, "kinetic_energy_and_motion": "B 86%; stretches B–O"}, {"frequency_cm-1": 1409, "symmetry": "B1g", "area_percent_of_strongest": 3, "kinetic_energy_and_motion": "B 71%, O 29%; stretches B–O"}, {"frequency_cm-1": 1447, "symmetry": "B3g", "area_percent_of_strongest": "<1", "kinetic_energy_and_motion": "B 71%, O 29%; stretches B–O"}, {"frequency_cm-1": 1484, "symmetry": "Ag", "area_percent_of_strongest": 100, "kinetic_energy_and_motion": "B 70%, O 30%; stretches B–O"}, {"frequency_cm-1": 1587, "symmetry": "B2g", "area_percent_of_strongest": 2, "kinetic_energy_and_motion": "B 70%, O 30%; stretches B–O"}], "optical_modes_by_where_symmetry_allows_them": {"Raman": "10Ag + 11B1g + 10B2g + 11B3g", "infrared": "10B1u + 9B2u + 10B3u", "neither Raman nor infrared": "10Au"}, "mean_electronic_permittivity": 2.64}, "ground_state": {"method": "r²SCAN", "program": "dft", "energy_above_hull_meV_per_atom": 7, "magnetic_order": "none"}, "notes_on_the_results": {"notes": ["In the vibration at 1484 cm⁻¹, with the largest move of an atom taken as 0.1 Å, the first-order changes of length include −0.07 to +0.15 Å for B–O (1.33 to 1.41 Å long, and changing most at 1.33) and −0.03 to +0.01 Å for Sr–O (2.52 to 2.73 Å long, and changing most at 2.55).", "For the three strongest lines, the sites with at least 15% of the kinetic energy are: B (70%) and O1 (30%) in the Ag line at 1484 cm⁻¹; O1 (53%), B (30%) and O2 (17%) in the Ag line at 636 cm⁻¹; O1 (87%) in the B2g line at 251 cm⁻¹. An element's sites are numbered in the structure's order.", "A separate calculation of its harmonic spectrum, by frozen waves, found no imaginary mode at its own wavevectors.", "The remaining notes are on the crystal's structure and ground state.", "The crystal lies 7 meV per atom above another structure of this formula, one built by analogy with a form of SrB₂S₄, in space group P2_1/c."]}, "run_times": {"this_property": ["r²SCAN DFPT Γ-point phonons, permittivity and Born charges with their ground state (28 atoms, 24 k-points, further k-points of its own for the field's response): 5 s on one H100 GPU.", "r²SCAN DFPT Raman tensors and χ⁽²⁾ with their ground state (28 atoms, 24 k-points, 40-point k-mesh for the density and further k-points of its own for the field's response): 52 s on 16 vCPUs (AMD EPYC).", "Together these used 14 vCPU-minutes and 5 s of an H100."]}}